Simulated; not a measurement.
{"formula": "ZrTi2Co9", "space_group": "R-3m", "property": "orbital make-up of the electronic states", "method": {"name": "r²SCAN, with Löwdin's projections of the states", "program": "our DFT code", "known_error": "In our tests on 61 crystals, our DFT code and VASP agreed within 0.05 eV on a centre and 1 point on a share nine times in ten, but another choice of orbitals often changes a share by 10 to 60% of itself, and typically moves a centre by 0.1 eV, or by 0.3 for an early metal's d and 0.7 for a metal's p."}, "notes": ["Our DFT code projects the states on free atoms' orbitals, made orthogonal by Löwdin's method, and our own script averages over energy, so counts and shares are approximate.", "A shell's centre is the mean energy of the middle 80% of its filled states, over all its element's atoms, and its marks are the means around their 10% and 90% points. Its count includes its share of the bonds, so a formally empty shell has one too.", "Energies are from the Fermi level, and states are counted down to −12 eV, or −17 for Zr 4d and Ti 3d. A shell may have gaps between its marks, so its centre is a mean and needn't be a level. Weight in a distant band can pull a mark far out, and the centre too.", "Densities of states are of both spins, and are converged to about 5%, except beside narrow peaks and in dips. Those at the Fermi level are averaged over about 0.1 eV, so beside a steep edge they take in its tail.", "The rest of the states lies in shells that aren't named, such as most elements' outer s, or in no orbital, as between the atoms. Most metals' empty p shells aren't projected on, so their neighbours' counts and shares take in part of that weight.", "The remaining notes are on the crystal's structure and ground state.", "r²SCAN puts the magnetic metals Cr, Fe and Co too low in energy beside many of their compounds, so one that has been made can seem unstable, most of all where that element is among its competing phases.", "r²SCAN can give a metal moments that are too large, or that the real one lacks, and can choose the wrong order."], "caution": "The crystal's structure or ground state is in some doubt; see the notes after the results.", "structure": {"cell": {"a": 4.754, "c": 23.136}, "sites": [["Zr", "3a", 0, 0, 0], ["Ti", "6c", 0, 0, 0.1419], ["Co", "3b", 0, 0, 0.5], ["Co", "6c", 0, 0, 0.3353], ["Co", "18h", 0.1634, 0.8366, 0.2478]], "relaxed_in": "r²SCAN", "starting_structure": "a calculated one from the Alexandria database"}, "values": {"filled_shells": {"Zr 4d": {"electrons_per_atom": 3.2, "centre_eV": -2.74, "lower_mark_eV": -5.2, "upper_mark_eV": -0.4}, "Ti 3d": {"electrons_per_atom": 2.9, "centre_eV": -2.24, "lower_mark_eV": -4.5, "upper_mark_eV": -0.3}, "Co 3d": {"electrons_per_atom": 7.8, "centre_eV": -2.85, "lower_mark_eV": -4.7, "upper_mark_eV": -1.0}}, "states_at_the_fermi_level_per_eV_per_atom": 1.04, "mean_states_per_eV_per_atom_in_ranges_from_the_fermi_level": {"−1.5 to 0 eV": 0.8, "−0.3 to 0 eV": 1.02, "0 to 0.3 eV": 1.23, "0 to 1.5 eV": 1.31}, "shares_at_the_fermi_level_percent": {"Co 3d": 70, "Ti 3d": 14, "Zr 4d": 6, "the rest": 9}, "states_at_the_fermi_level_per_eV_per_atom_of_its_element": {"Zr 4d": 0.74, "Ti 3d": 0.88, "Co 3d": 0.97}}, "ground_state": {"method": "r²SCAN", "program": "our DFT code", "energy_above_hull_meV_per_atom": 50, "magnetic_order": "ferrimagnetic"}, "notes_on_the_results": {"notes": ["Within 1.5 eV of the Fermi level the density of states, per eV and atom and averaged over about 0.1 eV, is highest (1.81) at +0.85 eV. Within 1.5 eV of the Fermi level it is lowest (0.63) at −1.00 eV.", "The remaining notes are on the crystal's structure and ground state.", "Learned potentials relaxed some other structures of this formula and put them higher, and DFT didn't calculate them, so one may still be lower."]}, "run_times": {"this_property": ["Our DFT code, r²SCAN single point with density of states (12 atoms, 9×9×9 k-mesh, 16×16×16 k-mesh for the density of states, spin-polarised): 91 s on 16 vCPUs (AMD EPYC)."]}}